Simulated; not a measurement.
{"formula": "YVO3", "space_group": "Imma", "property": "infrared spectrum", "method": {"name": "r²SCAN+U (U = 1 eV on V), from the harmonic vibrations at Γ and the Born charges, with those charges from Berry phases, and with the electronic permittivity in HSE06", "program": "dft", "known_error": "In our tests of r²SCAN on 200 measured infrared and Raman lines of 41 crystals, half of the frequencies were within 1.6% and nine in ten within 7%, soft ones worst, but no intensity was compared with a measurement; none of those tests was on a magnet."}, "notes": ["In our tests HSE06's electronic permittivity was 5% below the measured one in MnO, and 7 to 25% below PBEsol+U's in four oxides.", "By symmetry, the optical modes are 3Ag + 2B1g + 3B2g + 4B3g, seen in Raman spectra alone; 5B1u + 4B2u + 4B3u, seen in infrared spectra alone; and 2Au, seen in neither.", "Only a few kinds of bond are examined in naming a mode's motion, so it may also stretch others.", "The magnetic order has less symmetry than the atoms, and the modes are averaged over its domains, so any splitting that it causes is left out.", "The lines are at their harmonic, transverse frequencies, and a negative one is imaginary. Stability away from Γ wasn't calculated. Intensities are areas, averaged over directions and for a mole of the formula as it's written. A relative one has the largest as 100, and is null where symmetry forbids the line. Brackets give the direction of the field that is absorbed. Only the main shares of the kinetic energy are given.", "The remaining notes are on the crystal's structure and ground state.", "In our tests on oxides, the gap in r²SCAN with a U missed measured ones by 0.5 eV on average, and was about as often too wide as too narrow.", "r²SCAN+U can choose the wrong magnetic order, or give one to a crystal that really has none.", "With a U, an order of the d orbitals can distort a crystal far more than it really does."], "caution": "Some of these results are doubtful; see the notes after them.", "structure": {"cell": {"a": 5.343, "b": 7.89, "c": 5.389}, "sites": [["Y", "4e", 0, 0.25, 0.4794], ["V", "4a", 0, 0, 0], ["O", "4e", 0, 0.25, 0.8857], ["O", "8g", 0.25, 0.0664, 0.25]], "relaxed_in": "r²SCAN+U (U = 1 eV on V)", "starting_structure": "a calculated one from the Open Quantum Materials Database"}, "values": {"infrared_active_lines": 13, "strongest_line_cm-1": null, "as_calculated_for_the_unstable_structure": {"strongest_line_cm-1": 394, "its_intensity_km_per_mol": 1306, "total_intensity_km_per_mol": 4967, "highest_polar_longitudinal_frequency_cm-1": 778, "lines": [{"frequency_cm-1": -568, "symmetry": "B3g", "relative_intensity": null, "raman_active": true, "kinetic_energy": "O 99%", "motion": "stretches V–O"}, {"frequency_cm-1": -54, "symmetry": "B3u (∥ a)", "relative_intensity": 24, "raman_active": false, "kinetic_energy": "O 61%, Y 32%"}, {"frequency_cm-1": 107, "symmetry": "B2g", "relative_intensity": null, "raman_active": true, "kinetic_energy": "Y 78%, O 22%"}, {"frequency_cm-1": 162, "symmetry": "B1g", "relative_intensity": null, "raman_active": true, "kinetic_energy": "O 100%"}, {"frequency_cm-1": 187, "symmetry": "B3g", "relative_intensity": null, "raman_active": true, "kinetic_energy": "Y 99%"}, {"frequency_cm-1": 218, "symmetry": "Ag", "relative_intensity": null, "raman_active": true, "kinetic_energy": "Y 97%"}, {"frequency_cm-1": 221, "symmetry": "B2u (∥ b)", "relative_intensity": 16, "raman_active": false, "kinetic_energy": "Y 50%, V 31%, O 19%"}, {"frequency_cm-1": 240, "symmetry": "B1u (∥ c)", "relative_intensity": 9, "raman_active": false, "kinetic_energy": "Y 49%, V 40%"}, {"frequency_cm-1": 258, "symmetry": "B3u (∥ a)", "relative_intensity": 1, "raman_active": false, "kinetic_energy": "O 53%, V 26%, Y 21%"}, {"frequency_cm-1": 262, "symmetry": "B2g", "relative_intensity": null, "raman_active": true, "kinetic_energy": "O 80%, Y 20%"}, {"frequency_cm-1": 328, "symmetry": "B1u (∥ c)", "relative_intensity": 2, "raman_active": false, "kinetic_energy": "V 98%"}, {"frequency_cm-1": 337, "symmetry": "Au", "relative_intensity": null, "raman_active": false, "kinetic_energy": "O 78%, V 22%"}, {"frequency_cm-1": 361, "symmetry": "B3u (∥ a)", "relative_intensity": 39, "raman_active": false, "kinetic_energy": "O 72%, V 28%"}, {"frequency_cm-1": 362, "symmetry": "B2u (∥ b)", "relative_intensity": 33, "raman_active": false, "kinetic_energy": "V 60%, O 38%"}, {"frequency_cm-1": 379, "symmetry": "Au", "relative_intensity": null, "raman_active": false, "kinetic_energy": "V 78%, O 22%", "motion": "stretches V–O"}, {"frequency_cm-1": 386, "symmetry": "B2g", "relative_intensity": null, "raman_active": true, "kinetic_energy": "O 98%"}, {"frequency_cm-1": 394, "symmetry": "B1u (∥ c)", "relative_intensity": 100, "raman_active": false, "kinetic_energy": "O 71%, V 27%"}, {"frequency_cm-1": 402, "symmetry": "B2u (∥ b)", "relative_intensity": 26, "raman_active": false, "kinetic_energy": "V 74%, O 25%", "motion": "stretches V–O"}, {"frequency_cm-1": 410, "symmetry": "Ag", "relative_intensity": null, "raman_active": true, "kinetic_energy": "O 98%"}, {"frequency_cm-1": 478, "symmetry": "B1u (∥ c)", "relative_intensity": 13, "raman_active": false, "kinetic_energy": "O 97%"}, {"frequency_cm-1": 481, "symmetry": "B2u (∥ b)", "relative_intensity": 29, "raman_active": false, "kinetic_energy": "O 92%", "motion": "stretches V–O"}, {"frequency_cm-1": 482, "symmetry": "B3g", "relative_intensity": null, "raman_active": true, "kinetic_energy": "O 100%"}, {"frequency_cm-1": 483, "symmetry": "Ag", "relative_intensity": null, "raman_active": true, "kinetic_energy": "O 99%"}, {"frequency_cm-1": 563, "symmetry": "B3u (∥ a)", "relative_intensity": 58, "raman_active": false, "kinetic_energy": "O 88%", "motion": "stretches V–O"}, {"frequency_cm-1": 564, "symmetry": "B1g", "relative_intensity": null, "raman_active": true, "kinetic_energy": "O 100%", "motion": "stretches V–O"}, {"frequency_cm-1": 643, "symmetry": "B1u (∥ c)", "relative_intensity": 30, "raman_active": false, "kinetic_energy": "O 94%", "motion": "stretches V–O"}, {"frequency_cm-1": 706, "symmetry": "B3g", "relative_intensity": null, "raman_active": true, "kinetic_energy": "O 100%", "motion": "stretches V–O"}]}}, "ground_state": {"method": "r²SCAN+U", "program": "dft", "energy_above_hull_meV_per_atom": 60, "magnetic_order": "antiferromagnetic"}, "notes_on_the_results": {"notes": ["No line or strength counts as a value, since the structure is unstable.", "The Born charges, as means over directions and each element's atoms, are 3.90 for Y, 3.62 for V and −2.51 for O. A line's dipole needn't follow from the mean Born charges, since their principal values run from 3.06 to 4.47 for V and from −3.53 to −1.76 for O.", "An imaginary frequency means that in r²SCAN+U the crystal would distort along that vibration. Moving the atoms along the vibration at 568i cm⁻¹ would lower the space group to C2/m.", "The remaining notes are on the crystal's structure and ground state.", "The crystal's relaxation began in space group R-3c with 10 atoms in the primitive cell, and didn't keep that symmetry.", "The crystal lies 60 meV per atom above another structure of this formula, a measured one (COD 1531189) in space group Pnma."]}, "run_times": {"this_property": ["r²SCAN+U finite-difference Γ-point phonons with their ground state (20 atoms, 96 k-points, spin-polarised): 28 min on 16 vCPUs (Intel Xeon).", "r²SCAN+U single point with Berry-phase polarisation, 16 runs (20 atoms, 245 k-points, spin-polarised): 24 s to 3.3 min each on 16 vCPUs (Intel Xeon), summing to 39 min.", "HSE06 single point (20 atoms, 36 k-points, spin-polarised): 22 min on 16 vCPUs (Intel Xeon).", "HSE06 DFPT permittivity and Born charges with their ground state (20 atoms, 36 k-points, further k-points of its own for the field's response, spin-polarised): 11 min on 32 vCPUs (Intel Xeon).", "Together these used 30 vCPU-hours."]}}